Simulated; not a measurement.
{"formula": "MgHfCoIr", "space_group": "F-43m", "property": "optical response and colour of a metal", "method": {"name": "r²SCAN", "program": "dft", "known_error": "In our tests on 21 metals, its reflectance near 633 nm missed the measured one by 4 percentage points in the median, but by 19 to 28 in copper, TiN and AuAl₂, and in an earlier test by 38 in VN."}, "notes": ["The spectrum is that of independent particles, without local fields or spin–orbit coupling. The free electrons' damping isn't calculated, but taken as 0.1 eV. The transitions between bands are smeared by 0.1 eV, and their lifetimes, which would smooth peaks and dips, are left out.", "A reflectance is a flat surface's at normal incidence, and the colour is that of its mirror reflection in daylight. They and ε are means over polarisations. The film is free-standing and has that mean ε, and the sunlight is AM1.5G. The sphere is far smaller than the wavelength, and a value for a range is a mean over photon energy. The dip is the lowest clear local minimum from 390 to 750 nm, and its place is only rough.", "These are the figures of the magnetic order that is given, and can change much with that order. The plasma energy and colour can be far off if the moments are false. Its magnetic order, with its orbitals, has less symmetry than the structure, and so adds to any difference between polarisations. Domains, or warmth, would average that part out.", "The lowest plasmon is taken as the first energy at which ε₁ rises through zero with an ε₂ under 2, or under 5 if that zero is sharp. The strongest peak of energy loss can lie far higher. Over 8 eV ε₁ often grazes zero, so the plasmon can be many eV wide, and another zero could have counted. Its energy hasn't been tested against measurement.", "The remaining notes are on the crystal's structure and ground state.", "r²SCAN puts the magnetic metals Cr, Fe and Co too low in energy beside many of their compounds, so one that has been made can seem unstable, most of all where that element is among its competing phases.", "A non-collinear magnetic order, of which none was calculated, may be lower.", "r²SCAN can give a metal moments that are too large, or that the real one lacks, and can choose the wrong order."], "caution": "The crystal's structure or ground state is in some doubt; see the notes after the results.", "values": {"unscreened_plasma_energy_of_free_electrons_eV": 3.75, "polarisation_of_plasmon_and_onset": "in the direction in which the crystal conducts best", "lowest_plasmon_eV": 14.92, "interband_onset_eV": null, "reflectance_percent": {"450 nm": 42, "550 nm": 51, "633 nm": 48, "650 nm": 49}, "permittivity_at_633_nm": {"ε1": 5.3, "ε2": 18}, "dip_in_reflectance": {"wavelength_nm": 400, "reflectance_percent": 38}, "interband_ε2": {"0.5 eV": 41, "0.75 eV": 34, "1 eV": 28, "1.25 eV": 20, "1.5 eV": 16, "2 eV": 18, "3 eV": 11, "5 eV": 11}, "colour_CIELAB": {"L*": 76, "a*": -5, "b*": 7, "C*": 9}, "sunlight_absorbed_by_an_opaque_piece_percent": 48, "daylight_through_a_10_nm_film_percent": 24, "width_of_hyperbolic_range_eV": null, "absorption_of_a_small_sphere_in_water_um2_per_um3": {"400 to 700 nm": 15, "700 to 1350 nm": 6.4}, "mean_interband_ε2_from_800_to_2500_nm": 27}, "structure": {"cell": {"a": 6.276}, "sites": [["Mg", "4a", 0, 0, 0], ["Hf", "4b", 0.5, 0.5, 0.5], ["Co", "4c", 0.25, 0.25, 0.25], ["Ir", "4d", 0.75, 0.75, 0.75]], "relaxed_in": "r²SCAN", "starting_structure": "a calculated one from the Alexandria database"}, "ground_state": {"method": "r²SCAN", "program": "dft", "energy_above_hull_meV_per_atom": 17, "magnetic_order": "antiferromagnetic"}, "notes_on_the_results": {"notes": ["The free electrons' plasma energy is 3.75 eV (4.0 at 18° from a, 4.0 at 18° from b and 3.2 along c). The plasmon is given for light polarised in the direction in which the crystal conducts best. That polarisation's ε₁ first rises through zero at 1.24 eV, but with an ε₂ of 21 that is too damped to count as a plasmon. The lowest zero that is sharp, or has little loss, is the plasmon at 14.92 eV.", "Up to 8 eV, the mean ε₂ of the transitions between bands has a local peak of 17 at 4.1 eV. For light polarised in the direction in which the crystal conducts best, the ε₂ of the transitions between bands is already over 1 at 0.3 eV, the lowest energy that is looked at, so no onset is given. A clear window, in which it stays under 1 just above the plasmon, is looked for only where the plasmon lies under 5 eV.", "The absorption of a small sphere of it in water has no strong, clear peak between 0.5 and 5 eV, but rises to 46 μm² per μm³ by 5 eV. The sphere's plasmon needs ε₁ near −3.5 and a small ε₂.", "From 2.40 eV to 2.57 eV, ε₁ is negative for one polarisation and positive for another, and that is the widest of several such stretches. But to count as hyperbolic it has to be larger in size than ε₂ in both, and no such range is 0.05 eV wide. Within that stretch it comes nearest at 2.52 eV, where ε is −0.83 + 14i along a and 1.0 + 16i along c.", "The order of its spins splits polarisations that the structure makes alike, so its contrast between polarisations and any hyperbolic range may owe something to that order, and aren't given as values.", "The remaining notes are on the crystal's structure and ground state.", "In its magnetic order, a distortion strains the crystal by up to 0.6%, which is averaged out in the structure that is given."]}, "run_times": {"this_property": ["r²SCAN single point with independent-particle optics (8 atoms, 1,728 k-points, 139 bands, k·p interpolation between the k-points, spin-polarised): 2.2 min on 16 vCPUs (AMD EPYC)."]}}